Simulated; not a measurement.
{"material": "amorphous Ga₆₆In₁₇W₁₇ oxide", "family": "amorphous oxide semiconductors", "design": {"base": "Ga", "second": "W", "second_percent": 17, "third": "In", "third_percent": 17, "fourth": null, "fourth_percent": 0}, "nominal_atomic_percent": {"Ga": 23.96, "In": 6.17, "O": 63.7, "W": 6.17}, "method": "One cell of this glass, which learned potentials quenched from the melt and DFT then relaxed. One cell's values scatter about the glass's. Springs kept the hot anions from pairing. So fast a quench leaves more disorder than a real glass has, and the composition may really crystallise or unmix. VASP then calculated the cells in r²SCAN+rVV10 at one k-point, without spin. A cell counts as relaxed if no force is over 0.15 eV/Å. A learned potential proposes how the ions follow a strain or a field, and directions in which it slides are pinned. That can leave one cell's modulus a fifth too high. The moduli are Voigt's averages, an upper bound. Neighbours are counted within 1.32 times the cation's usual distance to its three nearest anions, and their means are over the cations. The mean bond length averages each kind of bond's median. The formation energy is from the elements' crystals and molecules, whose runs had their own cutoff and k-meshes, with no correction. The electrons' responses are plain r²SCAN's. The spectrum is of independent electrons on a finer mesh, with the empty bands raised by HSE06's shift. Tauc's line is fitted where α is 30,000 to 200,000 per cm, and no gap is given where it ends well below the cells' lowest transitions. The index is at 633 nm, from ε∞ in a finite field, with that spectrum's dispersion.", "check_against_measurements": {"summary": "Against measurements on dense films and bulk glasses of oxides and oxynitrides, this method's mean error, and its root-mean-square error in a change, were: density 1% low and 5% (45 cases); Young's modulus 18% low and 21% (29 cases); index 1% high and 3% (34 cases); dielectric constant κ 3% low and 37% (76 cases); Tauc gap 13% low and 23% (31 cases, and 1 with no value). Over amorphous materials of all sorts, they were 1% high and 2% for 50 bond lengths, and 1% high and 13% for 53 coordination numbers. No formation energy or thermal conductivity was compared.", "properties": {"density": {"bar": "met", "least_change_taken_as_resolved": "12%"}, "Young's modulus": {"bar": "missed, with an error in a change of 21% (23% among films), against a bar of 11% and 64% for predicting no change", "least_change_taken_as_resolved": "26%"}, "refractive index": {"bar": "missed, with an error in a change of 4.1% among films, against a bar of 3.5% and 19% for predicting no change", "least_change_taken_as_resolved": "7%"}, "dielectric constant κ": {"bar": "missed, with an error in a change of 37% (45% among films), against a bar of 15% and 90% for predicting no change", "least_change_taken_as_resolved": "57%"}, "mean bond length": {"bar": "missed, with an error in a change of 2.7% among films, against a bar of 2% and 22% for predicting no change", "least_change_taken_as_resolved": "4%"}, "mean coordination number": {"bar": "missed, with an error in a change of 13% (15% among films), against a bar of 10% and 69% for predicting no change", "least_change_taken_as_resolved": "17%"}}}, "atoms_in_the_cell": {"Ga": 24, "In": 6, "O": 63, "W": 6}, "density_g_per_cm3": 5.818, "youngs_modulus_gpa": 92.385, "mean_coordination": 4.722, "mean_bond_length_angstrom": 1.918, "formation_energy_ev_per_atom": -2.021, "bulk_modulus_gpa": 67.888, "shear_modulus_gpa": 36.281, "failures": [], "structure_from_the_learned_potential": {"cubic_cell_side_angstrom": 10.89, "positions_angstrom": {"Ga": [[7.454, 0.181, 9.264], [2.778, 1.269, 3.958], [3.474, 6.71, 9.885], [0.94, 8.603, 2.467], [10.849, 2.496, 3.088], [10.631, 9.904, 0.118], [1.384, 7.951, 8.573], [2.81, 4.389, 4.098], [10.654, 10.821, 4.561], [10.029, 6.828, 10.841], [6.629, 4.656, 7.616], [5.18, 2.932, 5.217], [4.103, 8.069, 3.571], [1.232, 7.144, 5.168], [5.909, 0.977, 7.096], [5.715, 5.055, 3.481], [5.628, 2.734, 9.791], [9.8, 9.766, 7.848], [5.566, 0.113, 3.64], [10.246, 5.819, 2.877], [8.446, 0.249, 2.256], [5.428, 2.189, 2.01], [4.534, 5.071, 0.978], [7.364, 5.182, 0.084]], "In": [[1.388, 4.206, 0.855], [10.258, 1.739, 7.49], [9.812, 6.513, 7.608], [2.964, 9.744, 0.515], [6.775, 8.282, 7.234], [3.89, 6.218, 6.425]], "O": [[10.674, 5.51, 1.11], [0.537, 7.634, 6.831], [6.315, 5.015, 1.562], [6.147, 2.978, 6.852], [8.24, 9.516, 3.078], [8.765, 8.27, 7.801], [5.846, 3.171, 3.467], [6.889, 7.853, 1.509], [2.397, 8.168, 10.193], [2.874, 8.463, 2.282], [5.865, 1.133, 8.992], [7.094, 10.472, 7.458], [8.623, 3.869, 0.599], [7.583, 9.648, 10.455], [3.884, 5.101, 2.71], [4.945, 8.962, 6.469], [3.969, 0.574, 7.239], [5.874, 6.256, 7.211], [1.428, 1.763, 7.675], [9.951, 2.946, 9.286], [10.418, 8.28, 1.043], [6.535, 4.314, 9.472], [9.529, 1.072, 3.491], [10.291, 10.812, 6.382], [5.022, 6.738, 0.001], [5.695, 1.034, 5.212], [2.074, 5.447, 5.42], [3.084, 7.875, 5.162], [8.266, 6.597, 10.326], [1.138, 10.246, 1.308], [2.986, 0.41, 9.922], [0.979, 1.323, 4.131], [5.774, 8.295, 9.081], [0.102, 9.4, 9.249], [4.82, 3.024, 0.538], [1.672, 2.797, 10.204], [7.585, 1.76, 10.572], [8.457, 4.927, 7.213], [3.994, 3.001, 8.747], [7.515, 8.026, 5.227], [2.89, 6.656, 8.167], [10.042, 5.855, 5.486], [2.971, 5.187, 10.873], [7.387, 4.771, 4.697], [9.405, 2.77, 5.944], [8.626, 6.712, 3.1], [1.564, 3.612, 2.842], [10.708, 2.539, 1.199], [0.787, 6.836, 3.358], [5.02, 9.66, 0.526], [9.866, 4.092, 3.627], [4.703, 4.79, 5.139], [4.108, 0.954, 2.682], [6.691, 0.813, 2.278], [9.259, 0.455, 8.809], [3.326, 2.718, 4.89], [5.669, 6.912, 3.624], [0.371, 9.205, 4.105], [3.035, 10.505, 4.778], [5.582, 9.233, 3.582], [2.212, 9.423, 7.542], [9.439, 0.39, 0.672], [0.124, 6.582, 9.297]], "W": [[7.354, 7.969, 3.462], [6.208, 8.487, 10.827], [8.973, 4.421, 5.342], [3.471, 9.922, 6.438], [9.298, 2.364, 10.833], [2.611, 1.896, 9.03]]}}, "structure_relaxed_by_dft": {"cubic_cell_side_angstrom": 10.848, "positions_angstrom": {"Ga": [[7.427, 0.164, 9.272], [2.734, 1.263, 3.885], [3.484, 6.713, 9.856], [0.95, 8.556, 2.446], [10.796, 2.463, 3.049], [10.606, 9.895, 0.123], [1.387, 7.955, 8.553], [2.757, 4.376, 4.089], [10.575, 10.754, 4.544], [9.962, 6.834, 10.795], [6.604, 4.63, 7.574], [5.12, 2.884, 5.227], [4.096, 8.011, 3.566], [1.197, 7.171, 5.137], [5.93, 0.945, 7.068], [5.691, 5.011, 3.506], [5.647, 2.696, 9.747], [9.733, 9.734, 7.83], [5.511, 0.103, 3.598], [10.219, 5.781, 2.847], [8.387, 0.23, 2.227], [5.401, 2.182, 1.973], [4.506, 5.03, 0.989], [7.307, 5.173, 0.099]], "In": [[1.363, 4.182, 0.802], [10.239, 1.747, 7.464], [9.796, 6.485, 7.567], [2.993, 9.767, 0.547], [6.751, 8.233, 7.223], [3.853, 6.199, 6.406]], "O": [[10.613, 5.489, 1.072], [0.511, 7.657, 6.811], [6.291, 4.954, 1.602], [6.162, 2.932, 6.829], [8.238, 9.469, 3.095], [8.725, 8.213, 7.845], [5.782, 3.118, 3.471], [6.85, 7.8, 1.565], [2.422, 8.187, 10.17], [2.88, 8.425, 2.265], [5.807, 1.061, 8.967], [7.15, 10.421, 7.432], [8.582, 3.856, 0.577], [7.613, 9.585, 10.457], [3.857, 5.115, 2.729], [4.946, 8.972, 6.454], [3.935, 0.629, 7.211], [5.833, 6.235, 7.203], [1.45, 1.773, 7.58], [9.916, 2.998, 9.213], [10.368, 8.275, 1.055], [6.529, 4.298, 9.431], [9.462, 1.066, 3.465], [10.217, 10.778, 6.363], [5.069, 6.666, 10.833], [5.64, 0.987, 5.195], [2.038, 5.447, 5.413], [3.073, 7.866, 5.161], [8.159, 6.65, 10.342], [1.144, 10.242, 1.333], [3.016, 0.421, 9.873], [0.944, 1.301, 4.129], [5.745, 8.302, 9.054], [0.119, 9.393, 9.216], [4.772, 3.026, 0.51], [1.696, 2.789, 10.105], [7.512, 1.778, 10.518], [8.429, 4.921, 7.173], [4.024, 3.027, 8.669], [7.528, 7.977, 5.256], [2.869, 6.647, 8.145], [10.031, 5.826, 5.451], [2.944, 5.205, 10.843], [7.34, 4.742, 4.672], [9.341, 2.751, 5.923], [8.602, 6.66, 3.109], [1.561, 3.572, 2.801], [10.679, 2.531, 1.148], [0.818, 6.785, 3.314], [5.045, 9.585, 0.558], [9.825, 4.057, 3.592], [4.678, 4.747, 5.169], [4.057, 0.925, 2.598], [6.642, 0.794, 2.238], [9.243, 0.498, 8.827], [3.271, 2.691, 4.866], [5.661, 6.869, 3.678], [0.383, 9.132, 4.117], [3.044, 10.468, 4.713], [5.578, 9.181, 3.584], [2.199, 9.412, 7.487], [9.397, 0.418, 0.662], [0.122, 6.567, 9.273]], "W": [[7.342, 7.923, 3.484], [6.231, 8.411, 10.799], [8.941, 4.397, 5.3], [3.464, 9.922, 6.393], [9.262, 2.357, 10.748], [2.654, 1.891, 8.93]]}}, "run_times": ["melt and quench on the learned potential PET-MAD-S 1.6 (with VASP's single points, to correct its pressure), 6 runs (99 to 103 atoms): 1,889 to 3,429 s each on 16 vCPUs (AMD EPYC, Intel Xeon).", "r²SCAN+rVV10 relaxation in VASP, 6 runs (99 to 103 atoms): 1,332 to 7,175 s each on 16 vCPUs (AMD EPYC, Intel Xeon).", "r²SCAN response to a field in VASP, 4 runs (99 atoms): 2,455 to 3,723 s each on 16 vCPUs (AMD EPYC, Intel Xeon).", "r²SCAN+rVV10 force constants in VASP, 4 runs (99 atoms): 1,333 to 1,779 s each on 16 vCPUs (AMD EPYC, Intel Xeon).", "r²SCAN+rVV10 elastic constants in VASP, 6 runs (99 to 103 atoms): 2,274 to 4,944 s each on 16 vCPUs (AMD EPYC, Intel Xeon).", "HSE06 levels in VASP, 4 runs (99 atoms): 285 to 385 s each on 16 vCPUs (AMD EPYC, Intel Xeon).", "r²SCAN optical spectrum in VASP, 4 runs (99 atoms): 1,607 to 3,071 s each on 16 vCPUs (AMD EPYC, Intel Xeon)."]}